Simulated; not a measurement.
{"formula": "PtSe2", "space_group": "P-3m1", "property": "core-level binding energy in X-ray photoemission", "of": {"line": "Pt 4f7/2"}, "method": {"name": "HSE06 without the valence electrons' spin–orbit coupling, with a core electron lifted to the Fermi level on one atom in a supercell of 36 atoms, and the valence electrons relaxed (ΔSCF)", "program": "dft", "known_error": "In our tests without moments, this calculation in HSE06 put 15 measured lines of elements past Ti too low by 0.4 to 2.8 eV, so only differences between one element's crystals should be set against measurements."}, "notes": ["The energies are the calculation's own, with no measured line to set their scale. In the supercell, the DFT code's search for a lower state of the electrons was off. Satellites, vibrations and surfaces are left out."], "values": {"binding_energy_from_the_fermi_level_eV": 72.05, "counted_from": "the Fermi level"}, "structure": {"cell": {"a": 3.729, "c": 5.271}, "sites": [["Pt", "1a", 0, 0, 0], ["Se", "2d", "1/3", "2/3", 0.2464]], "relaxed_in": "r²SCAN+rVV10", "starting_structure": "a measured one from the Crystallography Open Database"}, "ground_state": {"method": "r²SCAN+rVV10", "program": "dft", "energy_above_hull_meV_per_atom": 0, "magnetic_order": "none"}, "notes_on_the_results": {"notes": ["The same calculation in plain r²SCAN gives 72.84 eV. Part of that difference is the core's own, and alike in all of the element's crystals."]}, "run_times": {"this_property": ["HSE06 single point (3 atoms, 432 k-points): 2.2 min on 16 vCPUs (AMD EPYC).", "HSE06 ΔSCF core-level binding energy from a ground state and a spin-polarised core-hole run (36 atoms, 36 k-points): 52 min on 32 vCPUs (AMD EPYC).", "r²SCAN+rVV10 single point (3 atoms, 432 k-points): 7 s on 4 vCPUs (AMD EPYC).", "r²SCAN single point (3 atoms, 432 k-points): 6 s on 4 vCPUs (AMD EPYC).", "r²SCAN ΔSCF core-level binding energy from a ground state and a spin-polarised core-hole run (36 atoms, 36 k-points): 2.2 min on 16 vCPUs (AMD EPYC).", "Together these used 29 vCPU-hours."]}}